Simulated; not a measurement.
{"formula": "AgTi2S4", "space_group": "Fd-3m", "property": "Bader charges", "method": {"name": "r²SCAN, with Bader's analysis of the density", "program": "our DFT code", "known_error": "In our tests on over 100 crystals, our DFT code's and VASP's mean charges of an element differed by 0.01 e in the median, and by about 0.3 e at most, in perchlorates, where our DFT code's match a calculation with all the electrons."}, "notes": ["A Bader charge is not an oxidation state: in a salt it's usually smaller, and in an alloy it also counts how the atoms share the space.", "Our own script averages the atoms' charges, and gives any maximum of the density on a bond between two like atoms of a non-metal or metalloid to those atoms.", "Electrons between the atoms, as in an electride, count as an atom's unless the density has a maximum there.", "The remaining notes are on the crystal's structure and ground state.", "Without a U, r²SCAN can turn an insulating sulfide or selenide with moments into a metal, as r²SCAN did GaV₄S₈ in our tests, though most such metals had no gap in HSE06 either."], "caution": "The crystal's structure or ground state is in some doubt; see the notes after the results.", "values": {"mean_charges_e": {"Ag": 0.5, "Ti": 1.82, "S": -1.03}, "mean_basin_volumes_Å3": {"Ag": 20.5, "Ti": 9.4, "S": 24.4}}, "structure": {"origin_choice": 2, "cell": {"a": 10.309}, "sites": [["Ag", "8a", 0.125, 0.125, 0.125], ["Ti", "16d", 0.5, 0.5, 0.5], ["S", "32e", 0.2615, 0.2615, 0.2615]], "relaxed_in": "r²SCAN", "starting_structure": "a calculated one, made by putting other elements into a structure from the Materials Project or the Crystallography Open Database and relaxing it with the learned potential PET-OMat"}, "ground_state": {"method": "r²SCAN", "program": "our DFT code", "energy_above_hull_meV_per_atom": 23, "magnetic_order": "ferromagnetic"}, "notes_on_the_results": {"notes": ["The remaining notes are on the crystal's structure and ground state.", "DFT often gives a metal weak moments that the real one lacks, so this one's may not be real."]}, "run_times": {"this_property": ["Our DFT code, r²SCAN single point with Bader charges (14 atoms, 8×8×8 k-mesh, spin-polarised): 20 s on 16 vCPUs (AMD EPYC)."]}}